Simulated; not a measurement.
{"formula": "Li4GdSbO6", "space_group": "C2", "property": "effective masses", "method": {"name": "r²SCAN without spin–orbit coupling or phonons, as the bare bands' conductivity masses, averaged over each edge's carriers at 300 K", "program": "The DFT code and BoltzTraP2 26.3.1", "known_error": "We have no test on magnets or on bands as narrow as its holes', whose masses depend strongly on the functional, and whose real carriers often hop as small polarons."}, "notes": ["A carrier's mass is the harmonic mean over directions.", "The distance to the next band is the least at one k-point, among the states within 0.1 eV of the edge.", "A density-of-states mass is that of one band with both spins which would hold as many carriers.", "Spin–orbit coupling on its heavy atoms can change the masses markedly.", "The moments are held in their order, which a real crystal may have lost at 300 K. Another order, even of nearly the same energy, can halve or double a heavy mass.", "Coordinates of k are in the reciprocal axes of the conventional cell.", "The remaining notes are on the crystal's structure and ground state.", "The gap in r²SCAN is typically 20 to 30% too narrow, by our tests.", "r²SCAN can choose the wrong magnetic order, or give one to a crystal that really has none."], "caution": "Some of these results are doubtful; see the notes after them.", "structure": {"cell": {"a": 5.414, "b": 9.8, "c": 5.197, "beta": 107.07}, "sites": [["Li", "2a", 0, 0, 0], ["Li", "2a", 0, 0.2681, 0], ["Li", "2a", 0, 0.675, 0], ["Li", "2b", 0, 0.8041, 0.5], ["Gd", "2b", 0, 0.4686, 0.5], ["Sb", "2b", 0, 0.1391, 0.5], ["O", "4c", 0.2084, -0.0068, 0.7342], ["O", "4c", 0.2184, 0.2843, 0.7327], ["O", "4c", 0.2345, 0.1412, 0.2654]], "relaxed_in": "r²SCAN", "starting_structure": "a calculated one from the Open Quantum Materials Database"}, "values": {"electron_mass_mₑ": 0.52, "electron_masses_by_direction_mₑ": {"at 10° from [10−1]": 0.67, "across that direction": 0.46}, "electron_density_of_states_mass_mₑ": 0.33, "effective_density_of_conduction_states_at_300_K_per_cm3": 4.7e+18, "conduction_bottom_at": "Γ", "distance_to_the_next_conduction_band_of_its_spin_eV": 2.71, "distance_to_the_conduction_bottom_of_the_other_spin_eV": 0.11, "hole_mass_mₑ": 4.0, "hole_masses_by_direction_mₑ": {"at 9° from [10−1]": 1.9, "along b": 6.6, "at 7° from [101]": 10}, "hole_density_of_states_mass_mₑ": 2.9, "effective_density_of_valence_states_at_300_K_per_cm3": 1.3e+20, "valence_top_at": "zone-boundary point k = (0, 1, 0.5)", "distance_to_the_next_valence_band_of_its_spin_eV": 0.19, "distance_to_the_valence_top_of_the_other_spin_eV": 0.25}, "ground_state": {"method": "r²SCAN", "program": "dft", "energy_above_hull_meV_per_atom": 60, "magnetic_order": "ferromagnetic", "kind_of_order_is_decided_in_this_method": false}, "notes_on_the_results": {"notes": ["HSE06 puts the valence top at zone-boundary point k = (0, 1, 0), so the holes' masses may differ from these.", "The remaining notes are on the crystal's structure and ground state.", "The magnetic order is undecided, since the lowest states are too close to rank with confidence.", "The gap depends on the order: in r²SCAN and on the same k-points, another state, with opposed spins and no net moment, has a gap that is 0.13 eV wider."]}, "run_times": {"this_property": ["r²SCAN single point with band energies, 5 runs (12 atoms, 288 k-points, spin-polarised): from 27 s (bands at 199 k-points) to 60 s (bands at 320 k-points) on 16 vCPUs (Intel Xeon), summing to 3.8 min.", "BoltzTraP2, band interpolation and Boltzmann transport (12 atoms, 8 bands, 591 irreducible k-points): 18 s on 4 vCPUs (AMD EPYC).", "Together these used 61 vCPU-minutes."]}}